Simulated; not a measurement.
{"fragment": "cyclo[C(CC)CHCHCHCH]", "formula": "C7H4", "face": "Mo(110)", "about": "Part of a network of reactions for the thermal atomic layer deposition of Mo on itself. The slab was cut from the crystal at rev-vdW-DF2's lattice (a = 3.149 Å), and is 6.7 Å thick, with its lowest 50% of atoms held. In rev-vdW-DF2's tests of this slab with Cl, CO and an adatom, a finer k-mesh than the energies' moved an energy of adsorption by up to 0.03 eV (1.5%), a wider cell (where the site was the same) by 0.02 eV (0.8%), and more held layers by 0.02 eV (0.9%), where the percentages are of those energies' mean size. ", "method": "Plane-wave PAW DFT. rev-vdW-DF2 made the structures and vibrations, from starts that learned potentials proposed, and r²SCAN+rVV10, optB88-vdW and RPBE are single points on those structures. optB88-vdW is close kin to rev-vdW-DF2, so their agreement shows little, and RPBE has no dispersion, so it binds large fragments too weakly. A star marks what is adsorbed. Each fragment is alone in its cell on a clean face, where a film that grows is crowded and rough. Energies are electronic, with no zero-point energy unless they say so. The slab is Mo64, with its lowest 32 atoms held, in a cell of 1.12 nm² by 22.5 Å, with a dipole correction. Its k-mesh is 2×2 shifted for structures and 3×3 for energies, which are extrapolated from a Gaussian smearing of 0.2 eV. Each energy had a search for lower electronic states. rev-vdW-DF2's also tested for a magnet, and the other methods have spin only where it found one. Free molecules and solids were relaxed in rev-vdW-DF2 too, in cells and meshes of their own, and each method has one cutoff for them and the slab. Atoms count as bonded within 1.22 times the sum of their covalent radii plus 0.1 Å, and hollows of different stacking aren't told apart. Wavenumbers are with the slab held still, so by the reduced mass the stretch of a bond to one of its atoms is too low, by up to about half where that atom is much the lighter.", "search": "The learned potential PET-MAD relaxed 112 starts, which were made by docking it at random sites. It then tried 96 changes to the lowest. Another learned potential relaxed 144 more starts. DFT relaxed 5 of the proposed structures.", "known_errors": ["Against 9 binding energies of H, O and small molecules on Ru, Rh and Ir, derived from measurements, the mean absolute error was 0.33 eV (29% of the mean size) in rev-vdW-DF2, 0.49 (43%) in r²SCAN+rVV10, 0.33 (29%) in optB88-vdW and 0.29 (25%) in RPBE. In rev-vdW-DF2, all of them were too strong. RPBE's error is mostly that of NH₃ and two alkanes, which it binds too weakly or not at all. In rev-vdW-DF2, 7 differences between them of over 0.2 eV (0.61 on average) were 25% off, and 100% had the right sign. So rev-vdW-DF2 missed our pass mark (0.2 eV and 25%, with differences under 50% off and 85% right in sign). Trends between faces are barely tested. No measured case had a halogen, a precursor or a large ligand, or was on Mo or a compound.", "A random 75 early fragments were searched again, about three times as hard and from another seed. In rev-vdW-DF2 that found a state over 0.1 eV lower (3% of a mean formation energy) in 6 of them, by at most 0.8 eV. The larger ones among them had had about 50 to 65 starts on PET-MAD, where later ones have 112."], "first_starts_that_became_something_else_on_PET-MAD": {"cyclo[C(CC)CCHCHCH]* + H*": 5, "cyclo[C(C)CH(C)CHCHCH]*": 1, "cyclo[C(CC)CHCCHCH]* + H*": 1}, "formation_energy_eV": {"reaction": "7 CH4(g) → cyclo[C(CC)CHCHCHCH]* + 12 H2(g)", "rev-vdW-DF2": 5.76, "r²SCAN+rVV10": 6.57, "optB88-vdW": 5.94, "RPBE": 8.17, "range": "2.41 eV, 36% of their mean size (0.81 eV without RPBE)", "signs": "agree"}, "in_rev-vdW-DF2": {"bonded": "C to 3 Mo (×2); C to 1 Mo (×3); C to 2 Mo (×2)", "bonds_to_the_slab_Å": {"C1–Mo(s)": [2.02, 2.2, 2.22], "C2–Mo(s)": [2.22, 2.27, 2.4], "C3–Mo(s)": [2.31], "C4–Mo(s)": [2.35, 2.59], "C6–Mo(s)": [2.38, 2.58], "C8–Mo(s)": [2.22], "C10–Mo(s)": [2.42]}, "own_bonds_Å": {"C1–C2": 1.39, "C2–C3": 1.44, "C3–C4": 1.5, "C4–C6": 1.49, "C6–C8": 1.47, "C3–C10": 1.44, "C8–C10": 1.46}, "bader_charge_e": -2.01, "bader_charges_e": {"C1": -0.75, "C2": -0.51, "C3": -0.08, "C4": -0.28, "C6": -0.23, "C8": -0.2, "C10": -0.18}, "work_function_eV": {"clean": 4.84, "with_it": 4.35}, "d_band_centre_of_the_bonded_atoms_when_clean_eV": -0.21, "largest_move_of_a_slab_atom_Å": 0.22, "wavenumbers_cm-1": "131 176 218 242 299 378 411 415 451 534 566 611 632 678 720 742 772 858 875 906 956 1014 1085 1144 1183 1242 1274 1304 1412 3008 3058 3061 3087", "poses_and_their_eV_above_it_on_the_structures_mesh": [["C to 3 Mo (×2); C to 1 Mo (×3); C to 2 Mo (×2)", 0.0], ["C to 3 Mo (×2); C to 2 Mo (×4); C to 1 Mo", 0.1], ["C to 3 Mo; C to 2 Mo (×4); C to 1 Mo (×2)", 0.19], ["C to 4 Mo; C to 2 Mo (×2); C to 1 Mo (×4)", 0.27]], "structure_Å": "C1 0.00 0.00 1.37; C2 1.19 -0.69 1.56; C3 1.62 -1.94 2.11; C4 0.71 -3.13 2.08; H5 -0.20 -3.12 2.70; C6 1.61 -4.31 2.17; H7 1.28 -5.23 2.65; C8 2.99 -3.85 2.36; H9 3.69 -4.38 3.02; C10 2.99 -2.40 2.23; H11 3.80 -1.76 2.59; Mo(s) 1.50 0.90 0.05; Mo(s) -0.39 -1.80 0.14; Mo(s) -1.32 0.89 0.12; Mo(s) 2.46 -1.69 -0.03; Mo(s) 0.58 -4.26 0.03; Mo(s) 3.29 -4.32 0.21"}, "run_times": ["a search for a fragment's poses with the learned potential PET-MAD (75 atoms): 314 s on 16 vCPUs (AMD EPYC).", "relaxations with a learned potential, and not DFT (75 atoms): 19 s on one shared H100.", "rev-vdW-DF2 relaxation of a slab, 6 runs (64 to 75 atoms): 29 to 435 s each on 16 vCPUs (AMD EPYC, Intel Xeon).", "rev-vdW-DF2 single point on a slab, with a search for lower electronic states, 3 runs (64 to 75 atoms): 19 to 1,035 s each on 16 vCPUs (AMD EPYC, Intel Xeon).", "r²SCAN+rVV10 single point on a slab, with a search for lower electronic states, 2 runs (64 to 75 atoms): 123 to 218 s each on 16 vCPUs (AMD EPYC, Intel Xeon).", "optB88-vdW single point on a slab, with a search for lower electronic states, 2 runs (64 to 75 atoms): 37 to 63 s each on 16 vCPUs (AMD EPYC).", "RPBE single point on a slab, with a search for lower electronic states, 2 runs (64 to 75 atoms): 32 to 42 s each on 16 vCPUs (AMD EPYC).", "rev-vdW-DF2 force constants of an adsorbate by finite differences in the DFT code, 2 runs (75 atoms): 651 to 656 s each on 16 vCPUs (AMD EPYC)."]}